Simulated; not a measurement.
{"formula": "TiNi2Cu", "space_group": "Pmmn", "property": "surface energy and work function", "of": {"face": "(0 0 1)", "termination": "Ti, with Cu at 0.10 Å beneath it as cut"}, "method": {"name": "r²SCAN on a slab", "program": "dft", "known_error": "In our r²SCAN tests, work functions were 0.2 eV too low on average and up to 0.7 (37 faces of 16 crystals), and five elements' mean surface energies within 21% of measurement; compounds' are untested."}, "notes": ["The slab has no spin, so any moment that Ni would take up at the face is left out.", "The surface stress is rough: in our test on one face of a metal, it went from 0.8 to 1.9 N/m with the mesh and the thickness.", "The cut breaks 18.6 Ni–Cu (2.61 Å), 18.6 Ti–Cu (2.63 Å) and 18.6 Ti–Ni (2.52 Å) bonds per nm², for the two new faces together.", "The slab is bare and stoichiometric. A learned potential (PET-OMat) chose its cut and starting positions, from which r²SCAN relaxed it. A reconstruction may have been missed, and no other thickness was tried.", "The remaining notes are on the crystal's structure and ground state.", "A real form can lie above another if it is made at high pressure or temperature. DFT can also misrank two forms, as r²SCAN puts rutile above anatase, and hcp Co above bcc."], "values": {"surface_energy_J_per_m2": 2.2, "work_function_eV": 4.29, "tensile_surface_stress_averaged_over_directions_N_per_m": 2.0, "outer_atoms_move_out_from_slab_middle_A": {"Ti": -0.17}}, "structure": {"origin_choice": 2, "cell": {"a": 4.189, "b": 5.14, "c": 4.382}, "sites": [["Ti", "2a", 0.25, 0.25, 0.1694], ["Ni", "4e", 0.25, 0.0012, 0.6737], ["Cu", "2b", 0.25, 0.75, 0.1918]], "relaxed_in": "r²SCAN", "starting_structure": "a calculated one from the Materials Project", "slab": {"atoms": 24, "thickness_A": 13.1, "surface_cell": {"a": 4.19, "b": 5.14, "gamma": 90.0}}}, "ground_state": {"method": "r²SCAN", "program": "dft", "energy_above_hull_meV_per_atom": 23, "magnetic_order": "none"}, "notes_on_the_results": {"notes": ["Another cut of this face gives 2.13 J/m².", "The remaining notes are on the crystal's structure and ground state.", "Another structure of this formula, one from the Materials Project in space group I4/mmm, lies 14 meV per atom below the crystal."]}, "run_times": {"this_property": ["The learned potential PET-OMat, first guess at the structure, which DFT may not use (8 atoms): 9 s on 4 vCPUs (AMD EPYC).", "The learned potential PET-OMat, screening and relaxations of candidate slabs, 3 runs (at most 112 atoms): from 19 s (1 face) to 1.8 min (12 faces) on 16 vCPUs (AMD EPYC), summing to 2.7 min.", "r²SCAN relaxation in a fixed cell, 5 runs (cell with vacuum): from 21 s (24 atoms, 72 k-points, 4 steps) to 78 s (48 atoms, 45 k-points, 5 steps) on 16 vCPUs (AMD EPYC), summing to 3.3 min.", "r²SCAN single point, 9 runs: from 14 s (8 atoms, 2,145 k-points) to 71 s (48 atoms, 91 k-points, cell with vacuum) on 16 vCPUs (AMD EPYC), summing to 5.0 min.", "Together these used 2.9 vCPU-hours.", "These runs were for 5 cuts of its faces together."]}}